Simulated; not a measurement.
{"formula": "K2CoF4", "space_group": "C2/m", "property": "a calculation that gave no result", "of": {"calculation": "a core-hole calculation", "settings": {"element": "F", "functional": "hse06"}}, "method": {"name": "a core-hole calculation in HSE06, for the crystal as relaxed in r²SCAN+U (U = 2.3 eV on Co)", "program": "dft"}, "notes": ["The remaining notes are on the crystal's structure and ground state.", "In our tests on five chlorides and bromides, the gap in r²SCAN with a U was up to 1.5 eV too narrow. We have tested no fluoride, whose gap may be several eV too narrow.", "r²SCAN+U can choose the wrong magnetic order, or give one to a crystal that really has none.", "With a U, an order of the d orbitals can distort a crystal far more than it really does."], "structure": {"cell": {"a": 5.738, "b": 5.749, "c": 7.132, "beta": 113.69}, "sites": [["K", "4i", 0.3528, 0, 0.7103], ["Co", "2a", 0, 0, 0], ["F", "4e", 0.25, 0.25, 0], ["F", "4i", 0.1527, 0, 0.3111]], "relaxed_in": "r²SCAN+U (U = 2.3 eV on Co)", "starting_structure": "a calculated one from the Materials Project"}, "ground_state": {"method": "r²SCAN+U", "program": "dft", "energy_above_hull_meV_per_atom": 0, "magnetic_order": "antiferromagnetic"}, "notes_on_the_results": {"notes": ["The electrons did not reach self-consistency.", "The remaining notes are on the crystal's structure and ground state.", "The crystal's structure is within 0.1 Å of space group I4/mmm.", "The crystal's relaxation began in space group I4/mmm with 7 atoms in the primitive cell, and didn't keep that symmetry."]}, "run_times": {"this_calculation": ["HSE06 single point (14 atoms, 24 k-points, spin-polarised): 4.4 min on 16 vCPUs (AMD EPYC).", "PBEsol+U DFPT permittivity and Born charges with their ground state (14 atoms, 48 k-points, further k-points of its own for the field's response, spin-polarised): 66 s on 16 vCPUs (AMD EPYC).", "pydefect, image-charge correction: 2 s on 4 vCPUs (AMD EPYC).", "HSE06 ΔSCF core-level binding energy from a ground state and a core-hole run, with its SCF unconverged (56 atoms, 6 k-points, spin-polarised): 19 min on 32 vCPUs (Intel Xeon).", "Together these used 12 vCPU-hours."]}}